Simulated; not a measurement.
{"formula": "HfRh4Zn3", "space_group": "R-3m", "property": "relaxed structure and formation energy", "method": {"name": "r²SCAN", "program": "dft", "known_error": "On alloys and other crystals with few anions or none in our tests, it missed measured formation enthalpies by 0.05 eV per atom and volumes by 1.5% on average. Its competing phases and elements may have used any of our builds. Put on one zero, their energies agreed within 0.13 meV per atom in nine of ten, but about one magnetic run in fifty ended in another state."}, "notes": ["A learned potential took the relaxation's first steps, and DFT finished it. No distortion of lower symmetry was looked for, except any that an order of spins or orbitals brings, so the crystal may be unstable against one.", "The values with spin–orbit coupling rest on a further run, with no atom moved. All the others leave it out.", "The hull is built from a list of measured and predicted phases of these elements, in the same method. Most of those were relaxed by a learned potential and then loosely by DFT, which in a few left the potential's cell as it was.", "In our tests the cohesive energies of 22 transition metals missed by 0.4 eV per atom on average, and a compound carries its elements' errors in proportion.", "The states at the Fermi level are averaged over about 0.1 eV.", "A label such as Rh1 counts that element's sites, in the structure's order.", "The formation energy is relative to hcp Hf, fcc Rh and hcp Zn."], "caution": "Some of these results are doubtful; see the notes after them.", "structure": {"cell": {"a": 4.325, "c": 21.048}, "sites": [["Hf", "3a", 0, 0, 0], ["Rh", "6c", 0, 0, 0.1268], ["Rh", "6c", 0, 0, 0.3778], ["Zn", "3b", 0, 0, 0.5], ["Zn", "6c", 0, 0, 0.2492]], "relaxed_in": "r²SCAN", "before_relaxation": {"source": "a calculated one from the Alexandria database", "space_group": "R-3m", "cell": {"a": 4.368, "c": 21.272}, "sites": [["Hf", "3a", 0, 0, 0], ["Rh", "6c", 0, 0, 0.1264], ["Rh", "6c", 0, 0, 0.3771], ["Zn", "3b", 0, 0, 0.5], ["Zn", "6c", 0, 0, 0.2493]]}}, "values": {"formation_energy_eV_per_atom": -0.692, "energy_above_hull_meV_per_atom": 16, "cohesive_energy_eV_per_atom": 4.76, "band_gap_eV": 0.0, "states_at_fermi_level_per_eV_per_atom": 0.4, "unenhanced_sommerfeld_coefficient_mJ_per_K2_per_mol_of_atoms": 0.94, "density_g_per_cm3": 11.49, "volume_Å3_per_atom": 14.21, "magnetic_order": "none", "formation_energy_with_spin_orbit_eV_per_atom": -0.693, "band_gap_with_spin_orbit_eV": 0.0, "states_at_fermi_level_with_spin_orbit_per_eV_per_atom": 0.4, "dimensions_of_bonding": 3, "is_polar": false, "nearest_neighbours_Å": {"Rh–Zn": 2.57, "Hf–Rh": 2.67}, "neighbours": {"Hf": "8 Rh at 2.67 Å and 6 Zn at 3.06 Å", "Rh1": "7 Zn (1 at 2.58, 3 at 2.63 and 3 at 2.65 Å), 1 Hf at 2.67 Å and 6 Rh (3 at 3.01 and 3 at 3.04 Å)", "Rh2": "5 Zn (1 at 2.57, 3 at 2.63 and 1 at 2.71 Å), 3 Hf at 2.67 Å and 6 Rh (3 at 3.04 and 3 at 3.12 Å)", "Zn1": "8 Rh (2 at 2.57 and 6 at 2.63 Å) and 6 Zn at 3.04 Å", "Zn2": "8 Rh at 2.58 to 2.71 Å, 3 Zn at 3.04 Å and 3 Hf at 3.06 Å"}, "lowest_mixture_of_other_formulas": [{"formula": "HfRh3Zn2", "space_group": "P-3m1", "share_of_atoms": 0.5, "formation_energy_eV_per_atom": -0.768, "structure_is_from": "Alexandria"}, {"formula": "HfRh6Zn5", "space_group": "Cmmm", "share_of_atoms": 0.5, "formation_energy_eV_per_atom": -0.622, "structure_is_from": "Alexandria"}], "energy_above_that_mixture_meV_per_atom": 3}, "notes_on_the_results": {"notes": ["The crystal lies 16 meV per atom above another structure of this formula, one from OQMD in space group P4/mmm. That structure has a formation energy of −0.709 eV per atom and 14.2 Å³ per atom, and is listed with 8 atoms in its primitive cell. On its own mesh of k-points, that structure's gap is zero in r²SCAN.", "No lower state came from starting with parallel spins."]}, "run_times": {"relaxation_and_ground_state": ["The learned potential PET-MAD, first guess at the structure, which DFT may not use (8 atoms): 10 s on 4 vCPUs (Intel Xeon).", "r²SCAN single point, 5 runs (8 atoms): from 8 s (256 k-points, light settings) to 16 s (864 k-points) on 4 vCPUs, summing to 58 s.", "r²SCAN relaxation (8 atoms, 392 k-points, 5 steps): 9 s on 16 vCPUs (AMD EPYC).", "r²SCAN single point with band energies (8 atoms, 500 k-points, bands at 213 k-points): 8 s on 16 vCPUs (AMD EPYC).", "r²SCAN single point with density of states (8 atoms, 196 k-points, 1,568-point k-mesh for the density of states): 20 s on 4 vCPUs (AMD EPYC).", "r²SCAN+SOC single point with density of states (8 atoms, 196 k-points, 1,568-point k-mesh for the density of states): 21 s on 16 vCPUs (AMD EPYC).", "Together these used 16 vCPU-minutes."]}}